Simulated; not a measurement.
{"formula": "Ga2SeS2", "space_group": "Cc", "property": "band gap", "method": {"name": "HSE06, without phonons or spin–orbit coupling, but for the values that name the coupling", "program": "dft", "known_error": "In our tests on 150 semiconductors to which it gave 1 to 4 eV, HSE06 missed the measured gap by 0.3 eV on average, and was up to about 1 eV too narrow in ionic ones."}, "notes": ["Coordinates of k are in the reciprocal axes of the conventional cell."], "values": {"band_gap_eV": 2.21, "gap_type": "direct", "valence_top_at": "Γ", "conduction_bottom_at": "Γ", "least_direct_gap_eV": 2.21, "band_gap_with_spin_orbit_eV": 2.2}, "structure": {"cell": {"a": 11.419, "b": 6.621, "c": 7.08, "beta": 120.85}, "sites": [["Ga", "4a", 0, 0.0682, 0], ["Ga", "4a", 0.1609, 0.4087, 0.4872], ["Se", "4a", 0.2105, 0.0923, 0.6526], ["S", "4a", 0.0343, 0.4093, 0.1055], ["S", "4a", 0.3655, 0.4172, 0.1183]], "relaxed_in": "r²SCAN", "starting_structure": "a calculated one from the Open Quantum Materials Database"}, "ground_state": {"method": "r²SCAN", "program": "dft", "energy_above_hull_meV_per_atom": 13, "band_gap_eV": 1.68, "magnetic_order": "none"}, "notes_on_the_results": {"notes": ["The valence bands are as high at a point near k = (0, 0.22, 0), to within 0.01 eV.", "The gap with spin–orbit coupling is HSE06's, less the 0.01 eV that the coupling takes from the gap in r²SCAN on this structure.", "The remaining notes are on the crystal's structure and ground state.", "The crystal lies 13 meV per atom above another structure of this formula, one built by analogy with a form of Ga₂TeS₂, in space group I4_1md."]}, "run_times": {"this_property": ["HSE06 single point with band energies (10 atoms, 48 k-points, bands at 4 k-points): 19 s on 16 vCPUs (AMD EPYC).", "r²SCAN+SOC single point with band energies (10 atoms, 48 k-points, with a search for the band edges over many further k-points): 29 s on 16 vCPUs (AMD EPYC).", "Together these used 13 vCPU-minutes.", "Of these, the runs added for a study of the band edges with spin–orbit coupling (methods run: r²SCAN+SOC) used 7.7 vCPU-minutes.", "A calculation may also rest on runs that weren't added for it."]}}